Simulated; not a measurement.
{"formula": "Ba2CaBiO6", "space_group": "R-3", "property": "orbital make-up of the electronic states", "method": {"name": "r²SCAN, with Löwdin's projections of the states", "program": "our DFT code", "known_error": "In our tests on 61 crystals, our DFT code and VASP agreed within 0.05 eV on a centre and 1 point on a share nine times in ten, but another choice of orbitals often changes a share by 10 to 60% of itself, and typically moves a centre by 0.1 eV, or by 0.3 for an early metal's d and 0.7 for a metal's p."}, "notes": ["Our DFT code projects the states on free atoms' orbitals, made orthogonal by Löwdin's method, and our own script averages over energy, so counts and shares are approximate.", "A shell's centre is the mean energy of the middle 80% of its filled states, over all its element's atoms, and its marks are the means around their 10% and 90% points. Its count includes its share of the bonds, so a formally empty shell has one too.", "What a shell has below the lowest energy that is counted, as in the 2s bands of N, O and F, is left out, so its count can be short.", "Energies are from the Fermi level, and states are counted down to −12 eV, or −17 for Ba 5p and Bi 6s. A shell may have gaps between its marks, so its centre is a mean and needn't be a level. Weight in a distant band can pull a mark far out, and the centre too.", "Densities of states are of both spins, and are converged to about 5%, except beside narrow peaks and in dips. Those at the Fermi level are averaged over about 0.1 eV, so beside a steep edge they take in its tail.", "The rest of the states lies in shells that aren't named, such as most elements' outer s, or in no orbital, as between the atoms. Most metals' empty p shells aren't projected on, so their neighbours' counts and shares take in part of that weight.", "The empty d shells of Ba and Ca are projected on for the shares, and not for the counts.", "The d shells of Ba and Ca are wide enough to take in part of the neighbours' states, so their weight at the Fermi level can be too high.", "These states are calculated without spin–orbit coupling, which would split Ba 5p and Bi 6p.", "The remaining notes are on the crystal's structure and ground state.", "r²SCAN can give a metal moments that are too large, or that the real one lacks, and can choose the wrong order."], "caution": "The crystal's structure or ground state is in some doubt; see the notes after the results.", "values": {"filled_shells": {"Ba 5p": {"electrons_per_atom": 5.9, "centre_eV": -10.44, "lower_mark_eV": -10.6, "upper_mark_eV": -10.2}, "Bi 6s": {"electrons_per_atom": 0.9, "centre_eV": -7.91, "lower_mark_eV": -8.1, "upper_mark_eV": -7.8}, "Bi 6p": {"electrons_per_atom": 1.1, "centre_eV": -3.32, "lower_mark_eV": -3.7, "upper_mark_eV": -2.9}, "O 2p": {"electrons_per_atom": 5.1, "centre_eV": -1.29, "lower_mark_eV": -3.6, "upper_mark_eV": -0.4}}, "states_at_the_fermi_level_per_eV_per_atom": 0.6, "mean_states_per_eV_per_atom_in_ranges_from_the_fermi_level": {"−1.5 to 0 eV": 1.48, "−0.3 to 0 eV": 0.69, "0 to 0.3 eV": 0.34, "0 to 1.5 eV": 0.067}, "shares_at_the_fermi_level_percent": {"O 2p": 95, "Ba 5d": 2, "the rest": 2}, "states_at_the_fermi_level_per_eV_per_atom_of_its_element": {"Ba 5d": 0.061, "Ca 3d": 0.024, "Bi 6s": 0.001, "Bi 6p": 0.009, "O 2p": 0.95}}, "structure": {"cell": {"a": 6.154, "c": 14.79}, "sites": [["Ba", "6c", 0, 0, 0.2508], ["Ca", "3a", 0, 0, 0], ["Bi", "3b", 0, 0, 0.5], ["O", "18f", 0.017, 0.4559, 0.2472]], "relaxed_in": "r²SCAN", "starting_structure": "a calculated one from the Open Quantum Materials Database"}, "ground_state": {"method": "r²SCAN", "program": "our DFT code", "energy_above_hull_meV_per_atom": 69, "magnetic_order": "ferromagnetic", "kind_of_order_is_decided_in_this_method": false}, "notes_on_the_results": {"notes": ["Within 1.5 eV of the Fermi level the density of states, per eV and atom and averaged over about 0.1 eV, is highest (2.05) at −0.95 eV. It stays above half of that from −1.48 to −0.28 eV. Within 1.5 eV of the Fermi level it is lowest (0.000) at the upper end of that range.", "The remaining notes are on the crystal's structure and ground state.", "The magnetic order is undecided, since the lowest states are too close to rank with confidence.", "The crystal's carriers and moments are those of holes in its anions' p bands. A functional without exact exchange spreads such holes too far, and so can a hybrid on the same symmetric structure. A real crystal would probably trap them, on single anions or in bonds between two, and not be a magnetic metal."]}, "run_times": {"this_property": ["Our DFT code, r²SCAN single point with density of states, 2 runs (10 atoms, 7×7×7 k-mesh, 13×13×13 k-mesh for the density of states, spin-polarised): 46 to 56 s each on 16 vCPUs (AMD EPYC).", "Of these, the runs added for the analysis of the shells (methods run: r²SCAN) used 12 vCPU-minutes.", "Of these, the runs added for the analysis of the Fermi level (methods run: r²SCAN) used 15 vCPU-minutes.", "A calculation may also rest on runs that weren't added for it."]}}